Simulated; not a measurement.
{"formula": "V4Co2N", "space_group": "Fd-3m", "property": "magnetocrystalline anisotropy and orbital moments", "method": {"name": "r²SCAN with spin–orbit coupling, by second variation with a local stand-in for r²SCAN's exchange–correlation kernel in the spins' response", "program": "dft", "known_error": "We haven't tested its orbital moments against measurements."}, "notes": ["Orbital moments are means over a site's atoms, within atomic spheres, in second variation, and positive where parallel to the atom's spin.", "The finest k-mesh has 125 points, with 172 empty bands and a smearing of 0.1 eV.", "An element's sites are numbered as they come in the structure.", "The remaining notes are on the crystal's structure and ground state.", "r²SCAN can give a metal moments that are too large, or that the real one lacks, and can choose the wrong order."], "structure": {"origin_choice": 2, "cell": {"a": 10.775}, "sites": [["V", "16c", 0, 0, 0], ["V", "48f", 0.4396, 0.125, 0.125], ["Co", "32e", 0.2083, 0.2083, 0.2083], ["N", "16d", 0.5, 0.5, 0.5]], "relaxed_in": "r²SCAN", "starting_structure": "a calculated one from the Materials Project"}, "values": {"anisotropy_constant_MJ_per_m3": null, "spin_magnetisation_T": 0.51, "orbital_moments_μB": {"spins along a": {"V1": -0.011, "V2": 0.003, "Co": 0.049}}}, "ground_state": {"method": "r²SCAN", "program": "dft", "energy_above_hull_meV_per_atom": 3, "magnetic_order": "ferromagnetic"}, "notes_on_the_results": {"notes": ["Spin–orbit coupling is added to the collinear state by second variation. In r²SCAN the spin moments within atomic spheres are V1 −0.24, V2 0.38, Co 1.23, N −0.04 μB.", "The crystal and its order are cubic, so to second order in the coupling no direction is favoured. The fourth-order constant that is left isn't calculated. In a metal it is usually some hundredths of a MJ/m³, but can be much more where an atom has a large orbital moment."]}, "run_times": {"this_property": ["r²SCAN single point with force-theorem magnetic anisotropy (28 atoms, 5×5×5 k-mesh, spin-polarised): 2.8 min on 16 vCPUs (AMD EPYC)."]}}